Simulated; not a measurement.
{"formula": "Hg2SeIBr", "space_group": "C2/m", "property": "relaxed structure and formation energy", "method": {"name": "r²SCAN+rVV10", "program": "dft", "known_error": "On crystals of molecules or chains in our tests, it missed measured formation enthalpies by 0.07 eV per atom and volumes by 3% on average. Its competing phases and elements may have used any of our builds. Put on one zero, their energies agreed within 0.13 meV per atom in nine of ten, but about one magnetic run in fifty ended in another state."}, "notes": ["The values with spin–orbit coupling rest on a further run, with no atom moved. All the others leave it out.", "The hull is built from a list of measured and predicted phases of these elements, in the same method. Most of those were relaxed by a learned potential and then loosely by DFT, which in a few left the potential's cell as it was.", "A label such as Hg1 counts that element's sites, in the structure's order.", "Our list of phases has no other structure of this formula, so none was compared.", "The gap in r²SCAN+rVV10 is typically 20 to 30% too narrow, by our tests."], "structure": {"cell": {"a": 13.809, "b": 4.376, "c": 11.624, "beta": 111.8}, "sites": [["Hg", "4i", 0.0608, 0, 0.3672], ["Hg", "4i", 0.3455, 0, 0.1512], ["Se", "4i", 0.4617, 0, 0.7634], ["I", "4i", 0.1748, 0, 0.6211], ["Br", "4i", 0.1512, 0, 0.0532]], "relaxed_in": "r²SCAN+rVV10", "before_relaxation": {"source": "a calculated one from the Alexandria database", "space_group": "C2/m", "cell": {"a": 14.262, "b": 4.459, "c": 12.848, "beta": 114.4}, "sites": [["Hg", "4i", 0.0448, 0, 0.3715], ["Hg", "4i", 0.3502, 0, 0.1443], ["Se", "4i", 0.4585, 0, 0.7475], ["I", "4i", 0.1662, 0, 0.6109], ["Br", "4i", 0.1562, 0, 0.0501]]}}, "values": {"formation_energy_eV_per_atom": -0.356, "energy_above_hull_meV_per_atom": 52, "cohesive_energy_eV_per_atom": 1.78, "band_gap_eV": 1.37, "gap_is_direct": false, "least_direct_gap_eV": 1.55, "density_g_per_cm3": 7.0, "volume_Å3_per_atom": 32.61, "magnetic_order": "none", "formation_energy_with_spin_orbit_eV_per_atom": -0.356, "band_gap_with_spin_orbit_eV": 1.3, "least_direct_gap_with_spin_orbit_eV": 1.41, "dimensions_of_bonding": 1, "is_polar": false, "nearest_neighbours_Å": {"Hg–Se": 2.47, "Hg–Br": 2.5, "Hg–I": 2.78}, "neighbours": {"Hg1": "2 Se at 2.62 Å and 2 I at 2.78 and 3.31 Å [HgSe₂I₂, with angles of 97, 98, 114 and 121°]", "Hg2": "1 Se at 2.47 Å, 3 Br (1 at 2.50 and 2 at 3.24 Å) and 2 I at 3.52 Å", "Se": "3 Hg (1 at 2.47 and 2 at 2.62 Å)", "I": "4 Hg (1 at 2.78, 1 at 3.31 and 2 at 3.52 Å)", "Br": "3 Hg (1 at 2.50 and 2 at 3.24 Å)"}, "shortest_distances_of_other_pairs_Å": {"Hg–Hg": 3.79}, "lowest_mixture_of_other_formulas": [{"formula": "Hg3Se2Br2", "space_group": "C2/m", "share_of_atoms": 0.7, "formation_energy_eV_per_atom": -0.441, "structure_is_from": "the Materials Project"}, {"formula": "HgI2", "space_group": "Cmc2_1", "share_of_atoms": 0.3, "formation_energy_eV_per_atom": -0.332, "structure_is_from": "the Materials Project"}], "energy_above_that_mixture_meV_per_atom": 52}, "notes_on_the_results": {"notes": ["DFT reaches this structure both by itself and after a learned potential has taken the relaxation's first steps. No distortion of lower symmetry was looked for, except any that an order of spins or orbitals brings, so the crystal may be unstable against one.", "Through its 2 Se and 2 I, Hg1 shares edges with 3 Hg, and corners with 4 Hg (Hg–Se/I–Hg 114 to 129°). Through its 1 Se, 2 I and 3 Br, Hg2 shares edges with 6 Hg, and corners with 2 Hg (Hg–I–Hg 129°).", "The strongest bonds, judged by their lengths, form chains, and the shortest contact between those is Hg–Br at 3.24 Å.", "The formation energy is relative to solid Hg, trigonal Se, solid I₂ and solid Br₂.", "No moments survive from a start with parallel spins.", "The band gap is indirect, from the zone-boundary point k = (1, 0, 0) to Γ. The least direct gap lies at Γ. Here k is in the reciprocal axes of the conventional cell."]}, "run_times": {"relaxation_and_ground_state": ["The learned potential PET-MAD, first guess at the structure, which DFT may not use (10 atoms): 17 s on 4 vCPUs (Intel Xeon).", "r²SCAN+rVV10 single point, 3 runs (10 atoms): from 9 s (25 k-points) to 19 s (30 k-points, spin-polarised) on 4 vCPUs (Intel Xeon), summing to 45 s.", "r²SCAN+rVV10 relaxation, 3 runs (10 atoms): from 12 s (120 k-points, 2 steps) to 16 s (30 k-points, 10 steps) on 16 vCPUs (Intel Xeon), summing to 41 s.", "r²SCAN+rVV10 relaxation (10 atoms, 25 k-points, 6 steps): 22 s on 4 vCPUs (Intel Xeon).", "r²SCAN+rVV10 single point with band energies (10 atoms, 36 k-points, bands at 73 k-points): 41 s on 16 vCPUs (Intel Xeon).", "r²SCAN+rVV10 single point with band energies (10 atoms, 36 k-points, bands at 10 k-points): 15 s on 4 vCPUs (Intel Xeon).", "r²SCAN+rVV10+SOC single point with band energies (10 atoms, 25 k-points, bands at 9 k-points): 15 s on 16 vCPUs (Intel Xeon).", "Together these used 32 vCPU-minutes."]}}